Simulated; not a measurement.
{"formula": "Co5Ge7", "space_group": "I4mm", "property": "orbital make-up of the electronic states", "method": {"name": "r²SCAN, with Löwdin's projections of the states", "program": "our DFT code", "known_error": "In our tests on 61 crystals, our DFT code and VASP agreed within 0.05 eV on a centre and 1 point on a share nine times in ten, but another choice of orbitals often changes a share by 10 to 60% of itself, and typically moves a centre by 0.1 eV, or by 0.3 for an early metal's d and 0.7 for a metal's p."}, "notes": ["Our DFT code projects the states on free atoms' orbitals, made orthogonal by Löwdin's method, and our own script averages over energy, so counts and shares are approximate.", "A shell's centre is the mean energy of the middle 80% of its filled states, over all its element's atoms, and its marks are the means around their 10% and 90% points. Its count includes its share of the bonds, so a formally empty shell has one too.", "Energies are from the Fermi level, and states are counted down to −12 eV, or −17 for Ge 4s and Ge 4p. A shell may have gaps between its marks, so its centre is a mean and needn't be a level. Weight in a distant band can pull a mark far out, and the centre too.", "Densities of states are of both spins, and are converged to about 5%, except beside narrow peaks and in dips. Those at the Fermi level are averaged over about 0.1 eV, so beside a steep edge they take in its tail.", "The rest of the states lies in shells that aren't named, such as most elements' outer s, or in no orbital, as between the atoms. Most metals' empty p shells aren't projected on, so their neighbours' counts and shares take in part of that weight.", "The remaining notes are on the crystal's structure and ground state.", "r²SCAN puts the magnetic metals Cr, Fe and Co too low in energy beside many of their compounds, so one that has been made can seem unstable, most of all where that element is among its competing phases."], "structure": {"cell": {"a": 7.544, "c": 5.742}, "sites": [["Co", "2a", 0, 0, 0], ["Co", "8d", 0.2427, 0, 0.3241], ["Ge", "2a", 0, 0, 0.6039], ["Ge", "4b", 0, 0.5, 0.0798], ["Ge", "8c", 0.2151, 0.2151, 1.0002]], "relaxed_in": "r²SCAN", "starting_structure": "a guess, made by putting other elements into a known structure and scaling its cell"}, "values": {"filled_shells": {"Co 3d": {"electrons_per_atom": 8.0, "centre_eV": -1.88, "lower_mark_eV": -4.1, "upper_mark_eV": -0.6}, "Ge 4s": {"electrons_per_atom": 1.4, "centre_eV": -8.97, "lower_mark_eV": -12.0, "upper_mark_eV": -4.1}, "Ge 4p": {"electrons_per_atom": 2.7, "centre_eV": -4.18, "lower_mark_eV": -9.4, "upper_mark_eV": -1.2}}, "states_at_the_fermi_level_per_eV_per_atom": 0.3, "mean_states_per_eV_per_atom_in_ranges_from_the_fermi_level": {"−1.5 to 0 eV": 1.06, "−0.3 to 0 eV": 0.7, "0 to 0.3 eV": 0.24, "0 to 1.5 eV": 0.37}, "shares_at_the_fermi_level_percent": {"Co 3d": 66, "Ge 4p": 22, "Ge 4s": 6, "the rest": 5}, "states_at_the_fermi_level_per_eV_per_atom_of_its_element": {"Co 3d": 0.48, "Ge 4s": 0.032, "Ge 4p": 0.11}}, "ground_state": {"method": "r²SCAN", "program": "our DFT code", "energy_above_hull_meV_per_atom": 34, "magnetic_order": "none"}, "notes_on_the_results": {"notes": ["Within 1.5 eV of the Fermi level the density of states, per eV and atom and averaged over about 0.1 eV, is highest (1.69) at −1.05 eV. It stays above half of that from −2.58 to −0.53 eV, which reaches beyond those 1.5 eV. Within 1.5 eV of the Fermi level it is lowest (0.24) at +0.15 eV."]}, "run_times": {"this_property": ["Our DFT code, r²SCAN single point with density of states (12 atoms, 8×8×8 k-mesh, 15×15×15 k-mesh for the density of states): 55 s on 16 vCPUs (AMD EPYC)."]}}